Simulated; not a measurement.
{"formula": "CuGe2SiP4", "space_group": "I-42m", "property": "optical response and colour of a metal", "method": {"name": "r²SCAN", "program": "dft", "known_error": "In our tests on 21 metals, its reflectance near 633 nm missed the measured one by 4 percentage points in the median, but by 19 to 28 in copper, TiN and AuAl₂, and in an earlier test by 38 in VN."}, "notes": ["The spectrum is that of independent particles, without local fields or spin–orbit coupling. The free electrons' damping isn't calculated, but taken as 0.1 eV. The transitions between bands are smeared by 0.1 eV, and their lifetimes, which would smooth peaks and dips, are left out.", "A reflectance is a flat surface's at normal incidence, and the colour is that of its mirror reflection in daylight. They and ε are means over polarisations. The film is free-standing and has that mean ε, and the sunlight is AM1.5G. The sphere is far smaller than the wavelength, and a value for a range is a mean over photon energy.", "The lowest plasmon is taken as the first energy at which ε₁ rises through zero with an ε₂ under 2, or under 5 if that zero is sharp. The strongest peak of energy loss can lie far higher."], "values": {"unscreened_plasma_energy_of_free_electrons_eV": 3.76, "least_unscreened_plasma_energy_over_polarisations_eV": 3.23, "polarisation_of_plasmon_and_onset": "across c", "lowest_plasmon_eV": 1.3, "interband_onset_eV": null, "width_of_clear_window_above_plasmon_eV": 0.0, "reflectance_percent": {"450 nm": 42, "550 nm": 37, "633 nm": 33, "650 nm": 32}, "permittivity_at_633_nm": {"ε1": 12, "ε2": 5.2}, "interband_ε2": {"0.5 eV": 18, "0.75 eV": 17, "1 eV": 7.1, "1.25 eV": 2.5, "1.5 eV": 3.3, "2 eV": 5.8, "3 eV": 14, "5 eV": 13}, "colour_CIELAB": {"L*": 67, "a*": 0, "b*": -6, "C*": 6}, "sunlight_absorbed_by_an_opaque_piece_percent": 59, "daylight_through_a_10_nm_film_percent": 40, "width_of_hyperbolic_range_eV": 0.0, "absorption_of_a_small_sphere_in_water_um2_per_um3": {"400 to 700 nm": 7.7, "700 to 1350 nm": 11}, "mean_interband_ε2_from_800_to_2500_nm": 9.3}, "structure": {"cell": {"a": 5.39, "c": 10.53}, "sites": [["Cu", "2a", 0, 0, 0], ["Ge", "4d", 0, 0.5, 0.25], ["Si", "2b", 0, 0, 0.5], ["P", "8i", 0.25, 0.25, 0.3848]], "relaxed_in": "r²SCAN", "starting_structure": "a calculated one from the Alexandria database"}, "ground_state": {"method": "r²SCAN", "program": "dft", "energy_above_hull_meV_per_atom": 68, "magnetic_order": "none"}, "notes_on_the_results": {"notes": ["The free electrons' plasma energy is 3.76 eV (4.0 across c and 3.2 along c). The plasmon is given for light polarised across c, where the crystal conducts best. With the transitions between bands, the lowest plasmon lies at 1.30 eV, where that polarisation's ε₁ rises through zero and ε₂, with the free electrons' part, is 2.6. With such a loss a zero counts only if its width is under a fifth of its energy, and this one's width is 0.18 eV, which depends on the assumed damping. By axis, the lowest plasmons are: 1.30 eV across c and none under 8 eV (a zero at 1.19 eV is too damped) along c.", "Up to 8 eV, the mean ε₂ of the transitions between bands has a local peak of 15 at 3.5 eV. For light polarised across c, the ε₂ of the transitions between bands is already over 1 at 0.3 eV, the lowest energy that is looked at, so no onset is given. It is over 1 at the plasmon, so no clear window, in which it would stay under 1, opens there.", "Between 0.5 and 5 eV, a small sphere of it in water absorbs with its most prominent peak at 1.20 eV, where its cross-section for each volume is 36 μm² per μm³ and ε is −3.4 + 2.8i for the polarisation that absorbs most. The sphere's plasmon needs ε₁ near −3.5 and a small ε₂.", "From 4.75 eV to 5.36 eV, ε₁ is negative for one polarisation and positive for another, and that is the widest of several such stretches. But to count as hyperbolic it has to be larger in size than ε₂ in both, and no such range is 0.05 eV wide. Within that stretch it comes nearest at 5.23 eV, where ε is −1.7 + 13i across c and 2.1 + 14i along c."]}, "run_times": {"this_property": ["r²SCAN single point with independent-particle optics (8 atoms, 392 k-points, 196-point k-mesh for the optics, 85 bands, k·p interpolation between the k-points): 54 s on 4 vCPUs (AMD EPYC)."]}}